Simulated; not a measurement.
{"material": "amorphous Al₇₂Si₁₂Hf₉Ta₇ oxide", "family": "amorphous high-κ oxides", "design": {"base": "Al", "second": "Hf", "second_percent": 9, "third": "Si", "third_percent": 12, "fourth": "Ta", "fourth_percent": 7, "nitrogen": 0}, "nominal_atomic_percent": {"Al": 26.92, "Hf": 3.36, "O": 62.62, "Si": 4.49, "Ta": 2.62}, "method": "One cell of this glass, which learned potentials quenched from the melt and DFT then relaxed. One cell's values scatter about the glass's. Springs kept the hot anions from pairing. So fast a quench leaves more disorder than a real glass has, and the composition may really crystallise or unmix. VASP then calculated the cells in r²SCAN+rVV10 at one k-point, without spin. A cell counts as relaxed if no force is over 0.15 eV/Å. A learned potential proposes how the ions follow a strain or a field, and directions in which it slides are pinned. That can leave one cell's modulus a fifth too high. The moduli are Voigt's averages, an upper bound. Neighbours are counted within 1.32 times the cation's usual distance to its three nearest anions, and their means are over the cations. The mean bond length averages each kind of bond's median. The formation energy is from the elements' crystals and molecules, whose runs had their own cutoff and k-meshes, with no correction. The electrons' responses are plain r²SCAN's. The spectrum is of independent electrons on a finer mesh, with the empty bands raised by HSE06's shift. Tauc's line is fitted where α is 30,000 to 200,000 per cm, and no gap is given where it ends well below the cells' lowest transitions. The index is at 633 nm, from ε∞ in a finite field, with that spectrum's dispersion.", "check_against_measurements": {"summary": "Against measurements on dense films and bulk glasses of oxides and oxynitrides, this method's mean error, and its root-mean-square error in a change, were: density 1% low and 5% (45 cases); Young's modulus 18% low and 21% (29 cases); index 1% high and 3% (34 cases); dielectric constant κ 3% low and 37% (76 cases); Tauc gap 13% low and 23% (31 cases, and 1 with no value). Over amorphous materials of all sorts, they were 1% high and 2% for 50 bond lengths, and 1% high and 13% for 53 coordination numbers. No formation energy or thermal conductivity was compared.", "properties": {"density": {"bar": "met", "least_change_taken_as_resolved": "12%"}, "Young's modulus": {"bar": "missed, with an error in a change of 21% (23% among films), against a bar of 11% and 64% for predicting no change", "least_change_taken_as_resolved": "26%"}, "refractive index": {"bar": "missed, with an error in a change of 4.1% among films, against a bar of 3.5% and 19% for predicting no change", "least_change_taken_as_resolved": "7%"}, "dielectric constant κ": {"bar": "missed, with an error in a change of 37% (45% among films), against a bar of 15% and 90% for predicting no change", "least_change_taken_as_resolved": "57%"}, "Tauc gap": {"bar": "missed, with an error in a change of 23%, against a bar of 9% and 39% for predicting no change", "least_change_taken_as_resolved": "26%"}, "mean bond length": {"bar": "missed, with an error in a change of 2.7% among films, against a bar of 2% and 22% for predicting no change", "least_change_taken_as_resolved": "4%"}, "mean coordination number": {"bar": "missed, with an error in a change of 13% (15% among films), against a bar of 10% and 69% for predicting no change", "least_change_taken_as_resolved": "17%"}}}, "atoms_in_the_cell": {"Al": 27, "Hf": 3, "O": 64, "Si": 5, "Ta": 3}, "density_g_per_cm3": 4.323, "youngs_modulus_gpa": 127.474, "mean_coordination": 4.658, "mean_bond_length_angstrom": 1.829, "formation_energy_ev_per_atom": -3.187, "bulk_modulus_gpa": 104.462, "shear_modulus_gpa": 49.157, "failures": [], "structure_from_the_learned_potential": {"cubic_cell_side_angstrom": 10.449, "positions_angstrom": {"Al": [[3.869, 1.355, 1.972], [2.093, 1.219, 10.134], [5.247, 3.709, 0.64], [9.7, 5.567, 8.423], [9.781, 8.677, 1.627], [6.339, 4.962, 4.555], [5.753, 9.73, 1.9], [8.492, 4.571, 0.243], [0.797, 4.428, 5.665], [0.017, 4.821, 2.622], [10.074, 8.613, 7.006], [4.942, 8.284, 7.461], [2.09, 6.576, 3.829], [0.762, 9.38, 4.158], [3.618, 5.744, 6.191], [8.45, 3.742, 6.408], [9.565, 0.936, 5.667], [5.992, 2.398, 8.137], [5.148, 7.027, 2.266], [4.643, 2.799, 5.486], [3.725, 9.154, 10.175], [2.734, 3.072, 7.639], [6.515, 0.296, 6.256], [7.554, 9.059, 3.944], [6.765, 1.812, 0.447], [7.805, 6.555, 2.333], [3.633, 5.667, 9.179]], "Hf": [[10.112, 2.058, 9.087], [6.351, 6.709, 9.508], [4.152, 9.019, 4.432]], "O": [[10.165, 9.663, 5.554], [5.942, 1.647, 5.292], [3.102, 4.896, 7.714], [10.268, 4.646, 4.286], [1.78, 3.019, 6.142], [1.832, 5.33, 2.544], [8.947, 9.536, 7.996], [4.805, 4.62, 5.391], [6.449, 6.147, 3.359], [5.481, 2.151, 1.823], [8.179, 5.84, 9.419], [7.139, 3.621, 0.726], [5.361, 9.465, 6.063], [0.368, 3.398, 1.747], [0.558, 6.525, 9.033], [4.017, 7.441, 6.112], [4.362, 7.187, 8.824], [9.728, 3.967, 9.572], [4.438, 5.39, 1.834], [4.395, 10.386, 2.891], [3.366, 3.387, 0.961], [3.708, 9.533, 8.323], [4.751, 8.44, 0.995], [2.202, 8.339, 10.244], [1.36, 8.633, 7.258], [0.577, 1.408, 4.529], [9.998, 4.489, 6.988], [8.835, 9.153, 0.22], [0.29, 7.279, 1.143], [6.617, 3.505, 3.712], [2.37, 10.068, 4.554], [1.348, 0.171, 8.934], [3.415, 2.052, 4.53], [5.487, 2.426, 9.779], [0.853, 7.701, 3.925], [8.301, 1.418, 9.871], [5.892, 8.487, 3.293], [8.861, 1.902, 2.637], [4.41, 2.605, 7.246], [0.059, 9.982, 2.601], [9.809, 1.635, 7.251], [7.914, 0.128, 5.138], [2.431, 5.745, 0.097], [6.677, 6.836, 1.023], [3.635, 7.33, 3.415], [6.353, 8.704, 8.914], [2.395, 0.719, 6.715], [0.437, 1.209, 0.42], [3.492, 0.439, 0.358], [5.137, 5.035, 9.813], [9.214, 6.975, 7.131], [7.708, 5.29, 5.663], [6.436, 0.05, 0.428], [2.116, 5.603, 5.309], [6.451, 6.837, 7.321], [8.607, 2.472, 5.186], [8.983, 5.365, 1.796], [7.071, 0.067, 2.906], [1.851, 2.649, 9.081], [7.712, 7.972, 5.3], [2.179, 1.505, 2.382], [8.551, 8.083, 2.772], [6.642, 0.729, 7.911], [7.232, 3.443, 7.565]], "Si": [[1.264, 7.082, 10.344], [2.181, 9.909, 7.761], [2.129, 1.328, 5.203], [2.957, 4.867, 1.448], [7.755, 6.815, 6.356]], "Ta": [[7.372, 1.818, 3.778], [0.344, 1.61, 2.288], [7.759, 9.961, 9.38]]}}, "structure_relaxed_by_dft": {"cubic_cell_side_angstrom": 10.451, "positions_angstrom": {"Al": [[3.874, 1.369, 1.97], [2.07, 1.194, 10.153], [5.265, 3.716, 0.646], [9.711, 5.57, 8.421], [9.78, 8.683, 1.625], [6.327, 4.979, 4.568], [5.75, 9.739, 1.901], [8.505, 4.578, 0.238], [0.797, 4.429, 5.666], [0.02, 4.821, 2.618], [10.074, 8.614, 6.996], [4.949, 8.282, 7.46], [2.094, 6.577, 3.836], [0.766, 9.378, 4.161], [3.614, 5.746, 6.205], [8.454, 3.743, 6.399], [9.565, 0.947, 5.662], [5.982, 2.401, 8.137], [5.155, 7.035, 2.269], [4.651, 2.806, 5.484], [3.745, 9.158, 10.179], [2.729, 3.064, 7.65], [6.522, 0.292, 6.259], [7.561, 9.063, 3.945], [6.781, 1.818, 0.451], [7.81, 6.555, 2.335], [3.627, 5.665, 9.18]], "Hf": [[10.115, 2.055, 9.089], [6.349, 6.698, 9.504], [4.156, 9.022, 4.432]], "O": [[10.167, 9.678, 5.552], [5.938, 1.639, 5.3], [3.093, 4.888, 7.719], [10.272, 4.634, 4.283], [1.775, 3.015, 6.148], [1.838, 5.331, 2.553], [8.941, 9.526, 7.99], [4.798, 4.628, 5.407], [6.453, 6.159, 3.365], [5.507, 2.144, 1.832], [8.186, 5.839, 9.41], [7.15, 3.631, 0.726], [5.362, 9.47, 6.069], [0.366, 3.402, 1.732], [0.571, 6.516, 9.041], [4.021, 7.443, 6.107], [4.367, 7.178, 8.817], [9.74, 3.968, 9.567], [4.453, 5.398, 1.839], [4.397, 10.398, 2.89], [3.395, 3.382, 0.986], [3.71, 9.526, 8.325], [4.759, 8.44, 1.004], [2.227, 8.332, 10.245], [1.36, 8.625, 7.249], [0.576, 1.417, 4.519], [9.998, 4.493, 6.982], [8.831, 9.152, 0.221], [0.301, 7.288, 1.153], [6.577, 3.513, 3.738], [2.371, 10.078, 4.556], [1.333, 0.157, 8.936], [3.413, 2.071, 4.527], [5.503, 2.43, 9.785], [0.852, 7.698, 3.941], [8.302, 1.419, 9.867], [5.891, 8.496, 3.301], [8.851, 1.903, 2.624], [4.405, 2.603, 7.248], [0.064, 9.979, 2.605], [9.799, 1.65, 7.245], [7.914, 0.137, 5.132], [2.439, 5.741, 0.106], [6.687, 6.83, 1.019], [3.635, 7.336, 3.414], [6.333, 8.704, 8.926], [2.395, 0.718, 6.721], [0.412, 1.194, 0.425], [3.49, 0.435, 0.358], [5.132, 5.031, 9.817], [9.223, 6.975, 7.134], [7.712, 5.297, 5.662], [6.429, 0.054, 0.427], [2.118, 5.598, 5.313], [6.457, 6.852, 7.321], [8.601, 2.474, 5.171], [8.991, 5.371, 1.789], [7.077, 0.065, 2.904], [1.86, 2.631, 9.1], [7.723, 7.988, 5.305], [2.179, 1.504, 2.363], [8.551, 8.087, 2.771], [6.643, 0.734, 7.915], [7.212, 3.445, 7.537]], "Si": [[1.274, 7.084, 10.351], [2.181, 9.903, 7.762], [2.129, 1.337, 5.207], [2.968, 4.868, 1.459], [7.765, 6.823, 6.355]], "Ta": [[7.35, 1.824, 3.771], [0.338, 1.612, 2.297], [7.749, 9.963, 9.377]]}}, "run_times": ["melt and quench on the learned potential PET-MAD-S 1.6 (with VASP's single points, to correct its pressure), 6 runs (99 to 102 atoms): 3,896 to 8,269 s each on 4 vCPUs (AMD EPYC, Intel Xeon).", "r²SCAN+rVV10 relaxation in VASP, 6 runs (99 to 102 atoms): 234 to 422 s each on 16 vCPUs (AMD EPYC, Intel Xeon).", "r²SCAN response to a field in VASP, 4 runs (99 to 102 atoms): 842 to 1,731 s each on 16 vCPUs (AMD EPYC, Intel Xeon).", "r²SCAN+rVV10 force constants in VASP, 4 runs (99 to 102 atoms): 622 to 831 s each on 16 vCPUs (AMD EPYC).", "r²SCAN+rVV10 elastic constants in VASP, 6 runs (99 to 102 atoms): 677 to 1,389 s each on 16 vCPUs (AMD EPYC, Intel Xeon).", "HSE06 levels in VASP, 4 runs (99 to 102 atoms): 103 to 144 s each on 16 vCPUs (AMD EPYC, Intel Xeon).", "r²SCAN optical spectrum in VASP, 4 runs (99 to 102 atoms): 473 to 544 s each on 16 vCPUs (AMD EPYC)."]}